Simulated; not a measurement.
{"material": "YPb₂ on Si(001)", "family": "metallic compounds on silicon and germanium", "design": {"semiconductor": "Si", "face": "(001)", "contact": "YPb2"}, "name": "YPb₂ on Si(001)", "semiconductor": "Si", "semiconductor_face": "(001)", "contact": "YPb2", "contact_structure": "relaxed from COD 1523371", "contact_space_group": "Cmcm", "spin": "none, so any magnetic order is left out", "terminating_element": null, "segregated_element": null, "method": "Periodic cells of alternating semiconductor and contact, each with two interfaces and its own orientation of the contact, which takes the strain. The learned potential PET-MAD chose each cell's endings and arrangement. Our DFT code then relaxed all but the semiconductor's middle in r²SCAN (PAW, 480 eV). A barrier joins r²SCAN's Fermi level to the bulk's HSE06 band edges through the electrostatic potential in that middle, with spin–orbit coupling in the valence edge. It and the interface energy are means of the cell's two interfaces. The interface energy is against the bulk semiconductor and the strained contact, whose strain energy is the learned potential's, at the chemical potentials given, which are in the middle of any range that is left free, and against the pure element for any added atoms. That with no reservoir has each cell at the potentials that favour it least, of those that the two crystals allow. A relaxation has settled once its forces are under 0.12 eV/Å and the next step promises under 0.03 eV, or once they are under 0.35 eV/Å and two steps have gained under 0.03 eV.", "check_against_measurements": {"summary": "This method failed its comparison with measurements on such contacts. Against published barriers of 12 compound contacts on Si and Ge, half of them sputtered nitrides and most with one reading, it was 0.30 eV off (root mean square). The difference between two contacts was 0.36 eV off, which is worse than the 0.26 eV of predicting none, and had the right sign in only 7 of 18 pairs that differ by 0.2 eV or more. Three of the nitrides, including the worst miss, had an amorphous layer at the interface, which the calculation lacks, but it fails without them too. SiGe and interface energies are unchecked. So these values are this method's, and aren't known to be a real contact's.", "properties": {}}, "notes": ["every interface is clean and at 0 K; the search lets the outer 3 to 4 Å of each crystal mix, which for a reactive metal can take up most or all of the contact, as that may be only 11 Å thick", "the search is short and can miss the lowest arrangement, and the barriers have no image lowering or band bending", "the k-mesh is shifted to leave out the zone's centre, so states at a band's very edge aren't sampled; a negative barrier means that the Fermi level lies in the band, and its size is rough", "VASP supplied the band edges' small steps from the k-mesh to the true extrema, and the spin–orbit shift"], "caution": "Some of these results are doubtful; see the notes after them.", "electron_barrier_eV": 0.21, "hole_barrier_eV": 0.91, "hse06_band_gap_eV": 1.12, "interface_energy_J_per_m2": 0.29, "interface_energy_with_no_reservoir_J_per_m2": 0.9, "values_are": "means over the cells", "cells_without_a_result": 0, "barrier_standard_error_eV": 0.1, "barrier_standard_error_is": "from the 0.14 eV by which such a contact's cells usually scatter", "chemical_potentials_against_the_elements_eV": {"Si": 0.0, "Y": -0.78, "Pb": -0.39}, "cells": [{"contact_face": "(010)", "contact_strains_percent": [-4.2, -5.0], "area_angstrom2": 74.0, "formula": "Pb22Si80Y18", "electron_barrier_eV": 0.25, "hole_barrier_eV": 0.87, "interface_energy_J_per_m2": 0.14, "k_mesh": [4, 4, 1], "largest_force_eV_per_angstrom": 0.082, "relaxation_settled": true, "thickest_mixed_layer_angstrom": 0.0, "contact_atoms": 40, "contact_atoms_over_3.6_angstrom_from_the_semiconductors": 30, "structure_from_the_learned_potential": {"lattice_angstrom": [[3.846, 7.693, 0.0], [-7.693, 3.846, 0.0], [2.852, 0.004, 36.768]], "species": ["Pb", "Pb", "Pb", "Pb", "Pb", "Pb", "Pb", "Y", "Y", "Y", "Y", "Y", "Si", "Si", "Si", "Si", "Si", "Si", "Si", "Si", "Si", "Si", "Si", "Si", "Si", "Si", "Si", "Si", "Si", "Si", "Si", "Si", "Si", "Si", "Si", "Si", "Si", "Si", "Si", "Si", "Si", "Si", "Si", "Si", "Si", "Si", "Si", "Si", "Si", "Si", "Si", "Si", "Si", "Si", "Si", "Si", "Si", "Si", "Si", "Si", "Si", "Si", "Si", "Si", "Si", "Si", "Si", "Si", "Si", "Si", "Si", "Si", "Si", "Si", "Si", "Si", "Si", "Si", "Si", "Si", "Si", "Si", "Si", "Si", "Si", "Si", "Si", "Si", "Si", "Si", "Si", "Si", "Y", "Y", "Y", "Y", "Y", "Pb", "Pb", "Pb", "Pb", "Pb", "Pb", "Pb", "Y", "Y", "Y", "Y", "Pb", "Pb", "Pb", "Pb", "Pb", "Pb", "Pb", "Pb", "Y", "Y", "Y", "Y"], "cartesian_positions_angstrom": [[-0.2, 3.238, -14.141], [-1.784, 5.924, -13.958], [1.299, 6.27, -14.03], [-4.829, 5.32, -13.976], [0.055, 0.17, -14.098], [-3.194, 8.68, -14.036], [-3.683, 1.895, -13.745], [-5.716, 7.723, -11.665], [-2.02, 3.885, -11.527], [-5.833, 3.824, -11.289], [-1.841, 7.686, -11.3], [1.961, 7.739, -11.239], [0.025, 2.016, -10.296], [0.024, 5.705, -10.297], [-3.853, 5.8, -10.29], [-3.863, 9.581, -10.246], [-3.839, 1.958, -10.228], [-5.758, 5.812, -8.855], [-1.909, 5.749, -8.856], [-1.889, 1.968, -8.836], [1.915, 5.728, -8.836], [-1.927, 9.613, -8.814], [1.93, 7.694, -7.509], [-1.913, 7.677, -7.482], [-5.778, 3.87, -7.491], [-1.925, 3.86, -7.455], [-5.766, 7.691, -7.444], [0.014, 7.694, -6.133], [-3.857, 3.85, -6.123], [-3.835, 7.69, -6.117], [-7.696, 3.848, -6.132], [0.0, 3.847, -6.109], [0.0, 9.616, -4.76], [-3.846, 5.77, -4.76], [-3.846, 9.616, -4.76], [0.0, 1.923, -4.76], [0.0, 5.77, -4.76], [1.923, 5.77, -3.4], [-1.923, 1.923, -3.4], [-1.923, 5.77, -3.4], [-1.923, 9.616, -3.4], [-5.77, 5.77, -3.4], [1.923, 7.693, -2.04], [-1.923, 3.846, -2.04], [-1.923, 7.693, -2.04], [-5.77, 3.846, -2.04], [-5.77, 7.693, -2.04], [-3.846, 7.693, -0.68], [-7.693, 3.846, -0.68], [0.0, 3.846, -0.68], [0.0, 7.693, -0.68], [-3.846, 3.846, -0.68], [-3.846, 9.616, 0.68], [0.0, 1.923, 0.68], [0.0, 5.77, 0.68], [0.0, 9.616, 0.68], [-3.846, 5.77, 0.68], [-1.923, 5.77, 2.04], [-1.923, 9.616, 2.04], [-5.77, 5.77, 2.04], [1.923, 5.77, 2.04], [-1.923, 1.923, 2.04], [-1.923, 7.693, 3.4], [-5.77, 3.846, 3.4], [-5.77, 7.693, 3.4], [1.923, 7.693, 3.4], [-1.923, 3.846, 3.4], [0.0, 3.846, 4.76], [0.0, 7.693, 4.76], [-3.846, 3.846, 4.76], [-3.846, 7.693, 4.76], [-3.846, 11.539, 4.76], [-0.016, 5.771, 6.122], [0.009, 9.612, 6.116], [-3.855, 5.771, 6.132], [-3.848, 9.616, 6.107], [0.009, 1.923, 6.134], [-1.922, 9.604, 7.442], [1.918, 5.777, 7.449], [-1.938, 5.787, 7.489], [-1.917, 1.899, 7.482], [-5.767, 5.764, 7.508], [-1.938, 3.837, 8.812], [-5.742, 7.735, 8.832], [-5.786, 3.794, 8.832], [-1.92, 7.726, 8.855], [1.929, 7.66, 8.854], [0.001, 3.876, 10.22], [-3.87, 3.794, 10.241], [-0.012, 7.706, 10.287], [-3.83, 11.452, 10.29], [-3.831, 7.779, 10.293], [-5.744, 5.801, 11.218], [-1.84, 1.901, 11.298], [-2.006, 5.734, 11.3], [1.82, 5.794, 11.552], [-1.871, 9.626, 11.67], [0.096, 3.819, 13.721], [-3.214, 2.918, 14.014], [-1.024, 7.229, 13.989], [-6.44, 4.36, 14.005], [-3.84, 5.953, 14.1], [2.015, 7.844, 13.963], [-4.02, 9.032, 14.156], [1.073, 5.857, 16.302], [-2.806, 7.688, 16.815], [-0.862, 1.983, 16.417], [-4.644, 3.984, 16.754], [-5.75, 6.854, 17.275], [-1.705, 4.849, 17.3], [-3.755, 10.659, 17.244], [0.125, 8.699, 17.248], [-4.721, 8.733, 19.522], [-0.843, 6.818, 19.575], [-6.71, 4.949, 19.512], [-2.685, 2.909, 19.481], [-3.769, 5.762, 19.989], [0.102, 3.955, 20.429], [-1.777, 9.777, 19.98], [2.032, 7.749, 20.349]]}, "structure_relaxed_in_r2scan": {"lattice_angstrom": [[3.846, 7.693, 0.0], [-7.693, 3.846, 0.0], [2.755, -0.031, 36.967]], "species": ["Pb", "Pb", "Pb", "Pb", "Pb", "Pb", "Pb", "Y", "Y", "Y", "Y", "Y", "Si", "Si", "Si", "Si", "Si", "Si", "Si", "Si", "Si", "Si", "Si", "Si", "Si", "Si", "Si", "Si", "Si", "Si", "Si", "Si", "Si", "Si", "Si", "Si", "Si", "Si", "Si", "Si", "Si", "Si", "Si", "Si", "Si", "Si", "Si", "Si", "Si", "Si", "Si", "Si", "Si", "Si", "Si", "Si", "Si", "Si", "Si", "Si", "Si", "Si", "Si", "Si", "Si", "Si", "Si", "Si", "Si", "Si", "Si", "Si", "Si", "Si", "Si", "Si", "Si", "Si", "Si", "Si", "Si", "Si", "Si", "Si", "Si", "Si", "Si", "Si", "Si", "Si", "Si", "Si", "Y", "Y", "Y", "Y", "Y", "Pb", "Pb", "Pb", "Pb", "Pb", "Pb", "Pb", "Y", "Y", "Y", "Y", "Pb", "Pb", "Pb", "Pb", "Pb", "Pb", "Pb", "Pb", "Y", "Y", "Y", "Y"], "cartesian_positions_angstrom": [[-0.265, 3.278, -14.246], [-1.753, 5.984, -13.9], [1.402, 6.131, -14.122], [-4.689, 5.059, -14.05], [0.05, 0.226, -14.169], [-2.933, 8.814, -14.098], [-3.457, 1.906, -13.869], [-5.728, 7.704, -11.752], [-2.026, 3.854, -11.498], [-5.822, 3.807, -11.353], [-1.898, 7.705, -11.24], [1.934, 7.742, -11.359], [0.011, 1.988, -10.306], [0.023, 5.68, -10.307], [-3.875, 5.8, -10.278], [-3.9, 9.595, -10.246], [-3.866, 1.951, -10.169], [-5.779, 5.797, -8.864], [-1.92, 5.748, -8.867], [-1.9, 1.953, -8.841], [1.889, 5.746, -8.84], [-1.97, 9.619, -8.8], [1.918, 7.695, -7.495], [-1.927, 7.671, -7.477], [-5.791, 3.873, -7.478], [-1.926, 3.858, -7.464], [-5.775, 7.69, -7.465], [0.001, 7.698, -6.129], [-3.858, 3.847, -6.126], [-3.85, 7.686, -6.12], [-7.707, 3.849, -6.123], [-0.001, 3.848, -6.114], [0.0, 9.616, -4.76], [-3.846, 5.77, -4.76], [-3.846, 9.616, -4.76], [0.0, 1.923, -4.76], [0.0, 5.77, -4.76], [1.923, 5.77, -3.4], [-1.923, 1.923, -3.4], [-1.923, 5.77, -3.4], [-1.923, 9.616, -3.4], [-5.77, 5.77, -3.4], [1.923, 7.693, -2.04], [-1.923, 3.846, -2.04], [-1.923, 7.693, -2.04], [-5.77, 3.846, -2.04], [-5.77, 7.693, -2.04], [-3.846, 7.693, -0.68], [-7.693, 3.846, -0.68], [0.0, 3.846, -0.68], [0.0, 7.693, -0.68], [-3.846, 3.846, -0.68], [-3.846, 9.616, 0.68], [0.0, 1.923, 0.68], [0.0, 5.77, 0.68], [0.0, 9.616, 0.68], [-3.846, 5.77, 0.68], [-1.923, 5.77, 2.04], [-1.923, 9.616, 2.04], [-5.77, 5.77, 2.04], [1.923, 5.77, 2.04], [-1.923, 1.923, 2.04], [-1.923, 7.693, 3.4], [-5.77, 3.846, 3.4], [-5.77, 7.693, 3.4], [1.923, 7.693, 3.4], [-1.923, 3.846, 3.4], [0.0, 3.846, 4.76], [0.0, 7.693, 4.76], [-3.846, 3.846, 4.76], [-3.846, 7.693, 4.76], [-3.846, 11.539, 4.76], [-0.012, 5.769, 6.121], [0.001, 9.609, 6.116], [-3.859, 5.772, 6.121], [-3.844, 9.618, 6.11], [0.003, 1.926, 6.129], [-1.923, 9.605, 7.457], [1.923, 5.784, 7.452], [-1.943, 5.795, 7.474], [-1.925, 1.894, 7.475], [-5.771, 5.766, 7.493], [-1.966, 3.845, 8.787], [-5.733, 7.729, 8.821], [-5.797, 3.81, 8.832], [-1.915, 7.718, 8.861], [1.923, 7.663, 8.864], [-0.012, 3.876, 10.136], [-3.888, 3.806, 10.234], [-0.022, 7.716, 10.29], [-3.827, 11.43, 10.293], [-3.822, 7.76, 10.291], [-5.753, 5.809, 11.272], [-1.863, 1.925, 11.249], [-1.982, 5.71, 11.352], [1.823, 5.755, 11.492], [-1.875, 9.634, 11.748], [0.244, 3.813, 13.824], [-2.97, 3.043, 14.056], [-1.02, 7.125, 14.061], [-6.459, 4.341, 14.037], [-3.894, 5.989, 14.133], [1.95, 7.853, 13.888], [-4.087, 9.064, 14.249], [1.071, 5.876, 16.385], [-2.78, 7.692, 16.865], [-0.837, 1.982, 16.403], [-4.621, 3.967, 16.774], [-5.732, 6.842, 17.351], [-1.7, 4.834, 17.427], [-3.744, 10.67, 17.343], [0.166, 8.712, 17.35], [-4.726, 8.745, 19.524], [-0.783, 6.82, 19.594], [-6.686, 4.943, 19.568], [-2.684, 2.897, 19.574], [-3.74, 5.785, 20.153], [0.114, 3.968, 20.52], [-1.773, 9.75, 20.085], [2.062, 7.742, 20.54]]}}, {"contact_face": "(110)", "contact_strains_percent": [-1.4, -4.2], "area_angstrom2": 74.0, "formula": "Pb23Si80Y19", "electron_barrier_eV": 0.18, "hole_barrier_eV": 0.94, "interface_energy_J_per_m2": 0.43, "rough_electron_barriers_at_the_semiconductors_upper_and_lower_faces_from_the_field_in_its_middle_eV": [0.1, 0.25], "k_mesh": [4, 4, 1], "largest_force_eV_per_angstrom": 0.039, "relaxation_settled": true, "thickest_mixed_layer_angstrom": 1.4, "contact_atoms": 42, "contact_atoms_over_3.6_angstrom_from_the_semiconductors": 29, "structure_from_the_learned_potential": {"lattice_angstrom": [[3.846, 7.693, 0.0], [-7.693, 3.846, 0.0], [-2.271, -1.413, 37.609]], "species": ["Pb", "Pb", "Pb", "Pb", "Pb", "Y", "Y", "Y", "Y", "Si", "Si", "Si", "Si", "Y", "Si", "Si", "Si", "Si", "Si", "Si", "Si", "Si", "Si", "Si", "Si", "Si", "Si", "Si", "Si", "Si", "Si", "Si", "Si", "Si", "Si", "Si", "Si", "Si", "Si", "Si", "Si", "Si", "Si", "Si", "Si", "Si", "Si", "Si", "Si", "Si", "Si", "Si", "Si", "Si", "Si", "Si", "Si", "Si", "Si", "Si", "Si", "Si", "Si", "Si", "Si", "Si", "Si", "Si", "Si", "Si", "Si", "Si", "Si", "Si", "Si", "Si", "Si", "Si", "Si", "Si", "Si", "Si", "Si", "Si", "Si", "Y", "Y", "Si", "Si", "Si", "Si", "Si", "Y", "Y", "Y", "Y", "Pb", "Pb", "Pb", "Pb", "Pb", "Pb", "Pb", "Pb", "Y", "Y", "Y", "Y", "Pb", "Pb", "Pb", "Pb", "Pb", "Pb", "Pb", "Pb", "Y", "Y", "Y", "Y", "Pb", "Pb"], "cartesian_positions_angstrom": [[3.369, 6.893, -14.543], [-0.329, 8.793, -14.437], [-3.357, 7.737, -14.029], [0.459, 5.848, -14.004], [-2.831, 4.279, -13.075], [-2.079, 10.422, -12.319], [-1.503, 0.914, -11.949], [2.077, 4.406, -11.827], [-1.402, 6.878, -11.648], [-6.204, 5.448, -11.32], [-0.101, 9.182, -10.405], [-3.892, 9.777, -10.26], [-0.132, 2.705, -9.965], [-3.802, 4.31, -10.067], [0.028, 5.105, -9.955], [-1.937, 9.626, -8.95], [-2.092, 1.898, -8.917], [-5.907, 5.828, -8.846], [2.001, 5.699, -8.807], [-1.873, 5.871, -8.829], [-5.784, 3.858, -7.528], [1.904, 7.683, -7.513], [-1.978, 3.882, -7.495], [-1.883, 7.759, -7.465], [-5.693, 7.675, -7.42], [0.018, 7.709, -6.111], [-3.884, 3.856, -6.117], [-3.793, 7.684, -6.089], [-7.706, 3.842, -6.148], [0.003, 3.84, -6.146], [0.0, 9.616, -4.76], [-3.846, 5.77, -4.76], [-3.846, 9.616, -4.76], [0.0, 1.923, -4.76], [0.0, 5.77, -4.76], [1.923, 5.77, -3.4], [-1.923, 1.923, -3.4], [-1.923, 5.77, -3.4], [-1.923, 9.616, -3.4], [-5.77, 5.77, -3.4], [1.923, 7.693, -2.04], [-1.923, 3.846, -2.04], [-1.923, 7.693, -2.04], [-5.77, 3.846, -2.04], [-5.77, 7.693, -2.04], [-3.846, 7.693, -0.68], [-7.693, 3.846, -0.68], [0.0, 3.846, -0.68], [0.0, 7.693, -0.68], [-3.846, 3.846, -0.68], [-3.846, 9.616, 0.68], [0.0, 1.923, 0.68], [0.0, 5.77, 0.68], [0.0, 9.616, 0.68], [-3.846, 5.77, 0.68], [-1.923, 5.77, 2.04], [-1.923, 9.616, 2.04], [-5.77, 5.77, 2.04], [1.923, 5.77, 2.04], [-1.923, 1.923, 2.04], [-1.923, 7.693, 3.4], [-5.77, 3.846, 3.4], [-5.77, 7.693, 3.4], [1.923, 7.693, 3.4], [-1.923, 3.846, 3.4], [0.0, 3.846, 4.76], [0.0, 7.693, 4.76], [-3.846, 3.846, 4.76], [-3.846, 7.693, 4.76], [-3.846, 11.539, 4.76], [0.006, 5.774, 6.145], [-0.028, 9.603, 6.12], [-3.776, 5.789, 6.115], [-3.895, 9.595, 6.156], [0.004, 1.928, 6.07], [-5.741, 5.838, 7.355], [-1.918, 1.952, 7.409], [-1.972, 9.536, 7.484], [-1.867, 5.812, 7.557], [1.882, 5.777, 7.6], [-5.752, 3.889, 8.643], [-2.002, 3.814, 8.857], [1.817, 3.711, 8.938], [-1.711, 7.69, 9.025], [2.063, 7.909, 8.989], [-3.906, 9.338, 9.986], [0.203, 5.905, 10.282], [-4.014, 3.431, 10.085], [-0.179, 3.026, 10.165], [0.271, 0.668, 10.135], [0.212, 8.783, 10.277], [-2.591, 7.083, 11.226], [-5.438, 6.09, 11.68], [-2.09, 4.156, 12.011], [2.385, 8.189, 12.393], [-1.361, 9.762, 12.577], [-4.869, 8.92, 13.025], [-0.414, 6.573, 13.342], [0.059, 3.115, 14.103], [-3.897, 5.133, 14.281], [-6.787, 4.014, 14.625], [-2.89, 2.185, 14.724], [-2.388, 8.255, 15.292], [1.706, 6.405, 15.765], [-1.398, 5.09, 16.254], [-5.312, 7.079, 16.245], [-4.744, 3.361, 17.051], [-0.866, 1.383, 17.059], [-0.331, 7.927, 17.8], [-3.71, 9.677, 17.972], [-3.325, 6.172, 18.608], [0.557, 4.25, 18.635], [-2.37, 3.238, 19.182], [-6.223, 5.157, 19.211], [-1.598, 9.368, 20.516], [2.042, 7.464, 19.949], [-0.926, 6.184, 20.697], [-4.709, 8.1, 20.747], [-4.194, 4.379, 21.563], [-0.334, 2.531, 21.531], [0.799, 8.898, 22.845], [-3.626, 10.987, 22.536]]}, "structure_relaxed_in_r2scan": {"lattice_angstrom": [[3.846, 7.693, 0.0], [-7.693, 3.846, 0.0], [-2.207, -1.438, 37.61]], "species": ["Pb", "Pb", "Pb", "Pb", "Pb", "Y", "Y", "Y", "Y", "Si", "Si", "Si", "Si", "Y", "Si", "Si", "Si", "Si", "Si", "Si", "Si", "Si", "Si", "Si", "Si", "Si", "Si", "Si", "Si", "Si", "Si", "Si", "Si", "Si", "Si", "Si", "Si", "Si", "Si", "Si", "Si", "Si", "Si", "Si", "Si", "Si", "Si", "Si", "Si", "Si", "Si", "Si", "Si", "Si", "Si", "Si", "Si", "Si", "Si", "Si", "Si", "Si", "Si", "Si", "Si", "Si", "Si", "Si", "Si", "Si", "Si", "Si", "Si", "Si", "Si", "Si", "Si", "Si", "Si", "Si", "Si", "Si", "Si", "Si", "Si", "Y", "Y", "Si", "Si", "Si", "Si", "Si", "Y", "Y", "Y", "Y", "Pb", "Pb", "Pb", "Pb", "Pb", "Pb", "Pb", "Pb", "Y", "Y", "Y", "Y", "Pb", "Pb", "Pb", "Pb", "Pb", "Pb", "Pb", "Pb", "Y", "Y", "Y", "Y", "Pb", "Pb"], "cartesian_positions_angstrom": [[3.222, 6.809, -14.481], [-0.426, 8.737, -14.412], [-3.468, 7.682, -14.086], [0.311, 5.794, -14.014], [-2.866, 4.278, -12.96], [-2.102, 10.484, -12.338], [-1.521, 0.896, -11.94], [2.068, 4.487, -11.856], [-1.578, 6.921, -11.6], [-6.112, 5.512, -11.319], [-0.102, 9.132, -10.405], [-3.83, 9.715, -10.242], [-0.124, 2.762, -10.049], [-3.837, 4.239, -9.894], [0.047, 5.178, -9.993], [-1.917, 9.621, -8.923], [-2.068, 1.9, -8.94], [-5.946, 5.842, -8.84], [2.027, 5.699, -8.809], [-1.85, 5.875, -8.81], [-5.8, 3.873, -7.508], [1.916, 7.69, -7.533], [-1.936, 3.885, -7.495], [-1.875, 7.76, -7.453], [-5.682, 7.687, -7.428], [0.036, 7.707, -6.113], [-3.864, 3.863, -6.13], [-3.79, 7.683, -6.086], [-7.714, 3.837, -6.142], [0.024, 3.837, -6.14], [0.0, 9.616, -4.76], [-3.846, 5.77, -4.76], [-3.846, 9.616, -4.76], [0.0, 1.923, -4.76], [0.0, 5.77, -4.76], [1.923, 5.77, -3.4], [-1.923, 1.923, -3.4], [-1.923, 5.77, -3.4], [-1.923, 9.616, -3.4], [-5.77, 5.77, -3.4], [1.923, 7.693, -2.04], [-1.923, 3.846, -2.04], [-1.923, 7.693, -2.04], [-5.77, 3.846, -2.04], [-5.77, 7.693, -2.04], [-3.846, 7.693, -0.68], [-7.693, 3.846, -0.68], [0.0, 3.846, -0.68], [0.0, 7.693, -0.68], [-3.846, 3.846, -0.68], [-3.846, 9.616, 0.68], [0.0, 1.923, 0.68], [0.0, 5.77, 0.68], [0.0, 9.616, 0.68], [-3.846, 5.77, 0.68], [-1.923, 5.77, 2.04], [-1.923, 9.616, 2.04], [-5.77, 5.77, 2.04], [1.923, 5.77, 2.04], [-1.923, 1.923, 2.04], [-1.923, 7.693, 3.4], [-5.77, 3.846, 3.4], [-5.77, 7.693, 3.4], [1.923, 7.693, 3.4], [-1.923, 3.846, 3.4], [0.0, 3.846, 4.76], [0.0, 7.693, 4.76], [-3.846, 3.846, 4.76], [-3.846, 7.693, 4.76], [-3.846, 11.539, 4.76], [-0.002, 5.772, 6.125], [0.002, 9.6, 6.13], [-3.787, 5.789, 6.112], [-3.895, 9.598, 6.154], [-0.016, 1.932, 6.082], [-5.752, 5.848, 7.354], [-1.91, 1.952, 7.479], [-1.951, 9.536, 7.471], [-1.872, 5.797, 7.531], [1.869, 5.772, 7.567], [-5.744, 3.894, 8.632], [-1.986, 3.839, 8.901], [1.844, 3.725, 8.939], [-1.669, 7.673, 9.012], [2.047, 7.873, 9.04], [-3.875, 9.358, 9.956], [0.212, 5.873, 10.268], [-4.038, 3.458, 10.096], [-0.155, 2.983, 10.183], [0.296, 0.679, 10.139], [0.192, 8.819, 10.308], [-2.566, 7.046, 11.13], [-5.416, 6.106, 11.688], [-2.085, 4.141, 11.988], [2.359, 8.188, 12.37], [-1.389, 9.765, 12.597], [-4.9, 8.95, 12.934], [-0.452, 6.598, 13.304], [0.024, 3.133, 14.173], [-3.877, 5.16, 14.298], [-6.766, 4.079, 14.634], [-2.892, 2.204, 14.738], [-2.434, 8.241, 15.266], [1.741, 6.392, 15.733], [-1.423, 5.121, 16.28], [-5.327, 7.041, 16.291], [-4.748, 3.355, 17.066], [-0.896, 1.381, 17.093], [-0.338, 7.935, 17.732], [-3.711, 9.659, 17.955], [-3.334, 6.182, 18.659], [0.544, 4.241, 18.659], [-2.383, 3.258, 19.158], [-6.226, 5.154, 19.198], [-1.544, 9.326, 20.547], [2.042, 7.42, 19.93], [-0.931, 6.156, 20.705], [-4.746, 8.102, 20.78], [-4.218, 4.36, 21.53], [-0.392, 2.5, 21.51], [0.784, 8.833, 22.872], [-3.656, 10.948, 22.569]]}}], "notes_on_the_results": {"notes": ["at electron barriers under 0.11 eV the Fermi level is inside r²SCAN's own conduction band, whose electrons may hold the barrier up", "the search could add or remove atoms at the chemical potentials given, as if from a reservoir, and the interface energy includes what that gained; had the two crystals been their only source, with pure elements left over, the same cells would give 0.90 J/m², or less if those elements reacted in turn"]}, "run_times": ["structure search with the learned potential PET-MAD, 2 runs (120 to 122 atoms): 457 to 671 s each on 16 vCPUs (AMD EPYC).", "r²SCAN relaxation in our DFT code, 2 runs (120 to 122 atoms): 81 to 87 s each on 16 vCPUs (AMD EPYC).", "r²SCAN single point in our DFT code (120 atoms): 290 s on 16 vCPUs (AMD EPYC).", "r²SCAN single point in our DFT code (122 atoms): 139 s on 16 vCPUs (Intel Xeon)."]}